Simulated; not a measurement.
{"formula": "LuTaO4", "space_group": "P2/c", "property": "point defect", "of": {"defect": "F on O's site", "site": ["O", "4g", 0.2476, 0.0832, 0.595]}, "method": {"name": "r²SCAN supercell at one k-point, searched from several starting structures in PBEsol, corrected for its size, and set against HSE06's band edges", "program": "VASP 6.6.1, with our DFT code for the band edges and the permittivity, and pydefect 0.10.1 for the correction", "known_error": "Twenty donors' levels were 0.15 eV from measured ones on average, but the seven deeper than 0.1 eV were 0.4 off and the worst 1.4; formation energies were 0.5 eV off for Schottky and Frenkel pairs, nearly all in halides, and a like calculation of neutral oxygen vacancies was 0.8 eV off."}, "notes": ["Only the nearest neighbours are listed, so longer bonds may be left out. In such a compound of Ta, HSE06's gap may be too wide as well as too narrow, and the levels' depths err with it. The edges' error also passes into the formation energies of charged states, and of those with a shallow or localised carrier.", "The remaining notes are on the crystal's structure and ground state.", "In a wide-gap oxide of Ti, V, Nb, Ta, Mo or W, the gap in r²SCAN is typically 0 to 15% below the measured edge of absorption, by our tests.", "With spin–orbit coupling a gap in r²SCAN is usually too narrow, so it needn't be nearer the real one than the gap without."], "caution": "Some of these results are doubtful; see the notes after them.", "structure": {"cell": {"a": 5.054, "b": 5.426, "c": 5.232, "beta": 96.04}, "sites": [["Lu", "2e", 0, 0.231, 0.25], ["Ta", "2f", 0.5, 0.6968, 0.25], ["O", "4g", 0.2476, 0.0832, 0.595], ["O", "4g", 0.2669, 0.4328, -0.001]], "relaxed_in": "r²SCAN", "starting_structure": "a calculated one from the Materials Project"}, "values": {"host_band_gap_eV": 5.75, "stable_charges": [1, 0, -1], "transition_levels": [{"charges": "+1/0", "above_valence_band_eV": 4.49, "below_conduction_band_eV": 1.27, "kind": "electron localised at the defect"}, {"charges": "0/-1", "above_valence_band_eV": null, "below_conduction_band_eV": null}], "formation_energy_with_fermi_level_at_valence_band_top_eV": {"+1": -3.56, "0": 0.93, "-1": 6.58}, "formation_energy_with_fermi_level_in_mid_gap_eV": -0.69, "growth_for_these_energies": {"favours_the_defect": "most", "chemical_potentials_from_elements_at_0_K_eV": {"F": -4.63, "O": -4.37}, "in_equilibrium_with": ["elemental Ta", "solid LuF₃ (structure by analogy)", "solid Ta₄O₅ (structure by analogy)"]}, "unpaired_electrons": {"+1": 0, "0": 1, "-1": 0}, "capture_of_a_carrier": {"charge_before": 0, "captures": "hole", "zero_phonon_line_eV": 4.49, "relaxation_energy_eV": 0.91, "mean_phonon_energy_meV": 74, "huang_rhys_factor": 12.2, "classical_barrier_to_nonradiative_capture_eV": 3.52, "emission_peak_if_radiative_eV": 3.58, "emission_width_at_300_K_eV": 0.65}}, "ground_state": {"method": "r²SCAN", "program": "our DFT code", "energy_above_hull_meV_per_atom": 0, "magnetic_order": "none"}, "notes_on_the_results": {"notes": ["Charges from +1 to −1 were calculated, in a supercell of 96 atoms whose images lie 10.9 Å apart. There, at one mean-value k-point, away from Γ, VASP relaxed ten defect structures with PBEsol, and then, with r²SCAN, the best at each charge that the defect held. A relaxation stops, often at its first step in the second functional, once it is predicted to gain under 4 meV more in the first or 8 meV in the second, and that gain is counted. One that runs out of steps may have up to 50 meV left. The size correction (after Kumagai and Oba) uses a static permittivity of 14 to 26 by axis. Of two sites it is on the one that is lowest at a charge of +1, by 0.28 eV in PBEsol. Its other charges were started only there, and on another site its levels may differ.", "Aligned by the mean electrostatic potential, HSE06's valence-band top lies 0.74 eV below r²SCAN's, and its conduction-band bottom 0.40 eV above r²SCAN's, whose gap is 4.61 eV with the supercell's settings. These values leave out spin–orbit coupling, which narrows the ground state's gap by 0.10 eV. Unless it is said below, a deep level stays put while those edges move, so its depth changes by that edge's shift.", "At the level (+1/0) the electron is localised on a single Ta (one with 1 F and 5 O neighbours). Its energy is taken from the orbital that it fills, in the distorted cell with that orbital empty, since r²SCAN would spread it out, and moves with the conduction-band bottom from r²SCAN to HSE06. The level (0/−1) isn't settled, since if the localised electron comes out too deep, it comes out too near the conduction band. The crossing (+1/−1) doesn't depend on that, and lies 5.07 eV above the valence-band top.", "At a charge of +1, it has 1 Ta at 2.05 Å and 2 Lu at 2.35 to 2.43 Å, where O had 1 Ta at 1.87 Å and 2 Lu at 2.23 to 2.31 Å. At a charge of −1, it has 1 Ta at 2.14 Å, 2 Lu at 2.35 Å and 1 O at 2.51 Å, where O had 1 Ta at 1.87 Å, 2 Lu at 2.23 to 2.31 Å and 1 O at 2.68 Å. At a charge of 0 the defect has the localised electron. 77% of its orbital is on one Ta. The Ta's 5 bonds to O, of 1.85 to 2.17 Å, lengthen by between 0.02 and 0.11 Å, and its bond to F, of 2.05 Å, lengthens by 0.06 Å.", "At a charge of 0 the defect can capture a hole from the valence-band top, which frees 4.49 eV. The atoms then move, by 2.2 amu^½ Å in mass-weighted distance, and give 0.91 eV to phonons, so the emission peaks at 3.58 eV. Of that relaxation, 0.30 eV is the correction for the cell's size, mostly for the ions' polarisation beyond it. The motion and its forces are only those within the cell. By the forces that set off that motion, the phonons' mean energy is 74 meV, and so the Huang–Rhys factor is 12. That makes the band 0.61 eV wide at half its height in the cold, and 0.65 eV at 300 K. The two states' parabolas cross 3.5 eV up, which is the classical barrier to capture without light. Any error in HSE06's gap passes into these energies. Stiff modes rule the phonons' mean energy, so the Huang–Rhys factor is a lower bound. The hole is taken from its band's edge, though by this method it first traps itself in this crystal, by 0.47 eV, which would lower the zero-phonon line by as much. In our tests in GaN, this method's emission peaks were 0.15 to 0.9 eV too low.", "At a charge of −1 the extra electrons spread widely from each of the search's usual starting structures that settled in PBEsol, whose conduction band lies too low. So four distorted starting structures were relaxed again at a k-point where that band lies 0.15 eV higher. The lowest structure that kept those electrons localised was relaxed in r²SCAN at the usual k-point, and kept them there too.", "By this method an electron also traps itself in the perfect crystal, by 0.53 eV, so no more than the rest of its depth binds it to the defect.", "These numbers aren't settled, and are only for information. Counted from the valence-band top, the runs put the level (0/−1) at 5.66 eV.", "F₂ and O₂ are taken as no richer than at 1000 K and 1 bar, and all else is at 0 K. With the Fermi level less than 3.56 eV above the valence-band top its energy is below zero, so it would form until it had pushed the Fermi level back."]}, "run_times": {"this_property": ["Our DFT code, r²SCAN single point (12 atoms, 72 k-points): 11 s on 4 vCPUs (Intel Xeon).", "Our DFT code, HSE06 single point with band energies (12 atoms, 40 k-points, bands at 5 k-points): 46 s on 16 vCPUs (AMD EPYC).", "Our DFT code, r²SCAN single point with band energies (12 atoms, 126 k-points, bands at 4 k-points): 14 s on 4 vCPUs (Intel Xeon Platinum 8259CL).", "Our DFT code, r²SCAN DFPT Γ-point phonons, permittivity and Born charges with their ground state (12 atoms, 72 k-points, further k-points of its own for the field's response): 4 s on one H100 GPU.", "pydefect, finite-size charge corrections, 14 runs: 2 to 3 s each on 4 vCPUs, summing to 36 s.", "Its runs, timed or not, include those on the perfect crystal, and any on an element, but not those behind its hull of competing phases."]}}